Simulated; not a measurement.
{"formula": "LiCO2Br", "space_group": "Pmmn", "property": "electric field gradients and quadrupole couplings", "method": {"name": "r²SCAN+rVV10", "program": "dft", "known_error": "In our tests on 74 crystals, 83 quadrupole couplings of various elements lay typically 10% from the measured ones, and within 25% four times in five, though small ones can be far off."}, "notes": ["The gradients are for atoms at rest. Vzz is the tensor's principal value of largest size. A coupling is the size of eQVzz/h, for the isotope's tabulated quadrupole moment Q (Stone, IAEA, INDC(NDS)-0833, 2021).", "The remaining notes are on the crystal's structure and ground state.", "The gap in r²SCAN+rVV10 is typically 20 to 30% too narrow, by our tests."], "values": {"sites": {"Li": {"Vzz_1e21_V_per_m2": -0.087, "asymmetry": 0.66, "isotope": "7Li", "quadrupole_coupling_size_MHz": 0.085, "highest_NQR_line_MHz": 0.045}, "C": {"Vzz_1e21_V_per_m2": -3.67, "asymmetry": 0.11}, "O": {"Vzz_1e21_V_per_m2": 7.41, "asymmetry": 0.01, "isotope": "17O", "quadrupole_coupling_size_MHz": 4.59, "highest_NQR_line_MHz": 1.38}, "Br": {"Vzz_1e21_V_per_m2": -4.45, "asymmetry": 0.53, "Vzz_axis": "along c", "isotope": "79Br", "quadrupole_coupling_size_MHz": 33.2, "highest_NQR_line_MHz": 17.4}}}, "structure": {"origin_choice": 2, "cell": {"a": 4.983, "b": 5.242, "c": 6.595}, "sites": [["Li", "2a", 0.25, 0.25, 0.1072], ["C", "2b", 0.25, 0.75, 0.6142], ["O", "4f", 0.5173, 0.25, 0.3862], ["Br", "2b", 0.25, 0.75, 0.0997]], "relaxed_in": "r²SCAN+rVV10", "starting_structure": "a calculated one from the Alexandria database"}, "ground_state": {"method": "r²SCAN+rVV10", "program": "dft", "energy_above_hull_meV_per_atom": 47, "magnetic_order": "none"}, "notes_on_the_results": {"notes": ["By Löwdin's projections, Br's p orbital along the axis of Vzz holds 1.94 electrons, and the two across it 1.91 each on average. These counts move charge from anions to cations, so they compare only between sites with like neighbours, and to about 0.03 electron. In our tests an imbalance of under 0.2 electron followed the gradient poorly.", "The remaining notes are on the crystal's structure and ground state.", "The crystal's relaxation began in space group P2_1/m with 10 atoms in the primitive cell, and ended within 0.03 Å of the higher symmetry of space group Pmmn."]}, "run_times": {"this_property": ["r²SCAN+rVV10 single point with electric field gradients (10 atoms, 200 k-points): 16 s on 4 vCPUs (Intel Xeon).", "r²SCAN+rVV10 single point (10 atoms, 200 k-points): 18 s on 4 vCPUs (Intel Xeon).", "Together these used 2.3 vCPU-minutes."]}}